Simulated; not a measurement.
{"formula": "Y2Mo4O15", "space_group": "P2_1/c", "property": "a U for most anions' p and metals' d shells, and the gap", "method": {"name": "ACBN0, starting from the crystal as relaxed in r²SCAN", "program": "Octopus 16.4; Quantum ESPRESSO 7.5", "run_in": "PBEsol+U by ACBN0", "as_run": ["Octopus calculated a U, less its J, for each shell below, from its own orbitals and occupations by ACBN0, self-consistently in PBEsol, without spin or spin–orbit coupling and with no atom moved."], "by_quantity": ["band gap: PBEsol with ACBN0's U's"], "in_general": "ACBN0 gives most anions' p shells and most metals' filled or filling d shells a U, from their Hartree–Fock energy, self-consistently in PBEsol without spin–orbit coupling. Its orbitals aren't orthogonalised, which can change gaps by 1 eV. A magnet starts from its ground state's order, and its orbitals' states aren't searched. On 67 crystals, four magnetic, our tests missed measured gaps by 0.5 eV on average, and by up to 2.4. Octopus calculates the U's and the bands, and Quantum ESPRESSO checks the gap with the same U's. Our own scripts read the gaps from them."}, "notes": ["Octopus calculated a U, less its J, for each shell below, from its own orbitals and occupations by ACBN0, self-consistently in PBEsol, without spin or spin–orbit coupling and with no atom moved.", "The band edges were sought on the k-mesh, and at the ground state's own edges and nearest valleys."], "structure": {"cell": {"a": 6.818, "b": 9.605, "c": 10.587, "beta": 105.27}, "sites": [["Y", "4e", 0.2892, 0.0231, 0.7246], ["Mo", "4e", 0.1196, 0.0962, 0.1551], ["Mo", "4e", 0.4195, 0.7435, 0.9893], ["O", "2a", 0, 0, 0], ["O", "4e", 0.0523, 0.0292, 0.2914], ["O", "4e", 0.1108, 0.2227, 0.6461], ["O", "4e", 0.2557, 0.6352, 0.3843], ["O", "4e", 0.2814, 0.6529, 0.0821], ["O", "4e", 0.3767, 0.0567, 0.1812], ["O", "4e", 0.3802, 0.168, 0.9006], ["O", "4e", 0.4791, 0.1266, 0.6039]], "relaxed_in": "r²SCAN", "starting_structure": "a measured one from the Crystallography Open Database"}, "values": {"band_gap_by_ACBN0_in_eV": 4.34, "mean_U_of_the_most_electronegative_anion's_p_shell_by_ACBN0_in_eV": 7.9}, "notes_on_the_results": {"notes": ["Hubbard U: Mo1 4d 0.94, Mo2 4d 0.90, Y 4d 0.05, O1 2p 7.70, O2 2p 7.93, O3 2p 7.89, O4 2p 8.02, O5 2p 7.89, O6 2p 7.85, O7 2p 7.85 and O8 2p 7.85 eV. No other shell gets one. A state counts towards a U by its share on that shell, so the U is smaller, often by half, where the shell's band mixes with another.", "Band gap: those U's give 4.34 eV (Quantum ESPRESSO, which checks it, gives 4.36 eV). It is indirect, and the least direct one is 4.38 eV. In plain PBEsol, on the same structure, the gap is 3.39 eV."]}, "run_times": {"this_calculation": ["Octopus, PBEsol ACBN0 self-consistent DFT+U ground state with a second run without U (42 atoms, 2×2×2 k-mesh, 40×58×62 real-space grid): 6.1 h on 32 vCPUs (Intel Xeon)."]}}